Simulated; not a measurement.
{"formula": "ZnTi(BO3)2", "space_group": "P2_1/c", "property": "point defect", "of": {"defect": "Ti on Zn's site"}, "method": {"name": "r²SCAN supercell at one k-point, searched from several starting structures in PBEsol, relaxed in VASP, given its energies by single points in our DFT code, corrected for its size, and set against HSE06's band edges", "program": "VASP 6.6.1 for the supercells' structures, with our DFT code for their energies, our DFT code for the band edges and the permittivity, and pydefect 0.10.1 for the correction", "known_error": "This sort of defect wasn't checked systematically, but donors' levels deeper than 0.1 eV were 0.4 eV from measured ones on average, and anion vacancies' 0.6 eV; formation energies were 0.5 eV off for Schottky and Frenkel pairs, nearly all in halides, and a like calculation of neutral oxygen vacancies was 0.8 eV off. All those tests but the oxygen vacancies' had VASP's energies for the supercells, and not our DFT code's. The cells weren't relaxed again in our DFT code, which would usually change the energies only slightly. A capture's relaxation and emission peak are more sensitive to that."}, "notes": ["Charges from +2 to 0 were calculated, in a supercell of 120 atoms whose images lie 10.5 Å apart. There, at one mean-value k-point, away from Γ, VASP relaxed eleven defect structures with PBEsol, and then, with r²SCAN, the best at each charge that the defect held. A relaxation stops, often at its first step in the second functional, once it is predicted to gain under 4 meV more in the first or 8 meV in the second, and that gain is counted. One that runs out of steps may have up to 50 meV left. The size correction (after Kumagai and Oba) uses a static permittivity of 17 to 26 by axis.", "Each charge's spin was chosen at a k-point that splits degenerate levels, and in PBEsol unless another came close there, so a higher one may be the true one. Only the nearest neighbours are listed, so longer bonds may be left out. In such a compound of Ti, HSE06's gap may be too wide as well as too narrow, and the levels' depths err with it. The edges' error also passes into the formation energies of charged states, and of those with a shallow or localised carrier.", "The remaining notes are on the crystal's structure and ground state.", "In a wide-gap oxide of Ti, V, Nb, Ta, Mo or W, the gap in r²SCAN is typically 0 to 15% below the measured edge of absorption, by our tests."], "caution": "Some of these results are doubtful; see the notes after them.", "structure": {"cell": {"a": 4.433, "b": 5.65, "c": 8.614, "beta": 119.54}, "sites": [["Zn", "2a", 0, 0, 0], ["Ti", "2d", 0.5, 0, 0.5], ["B", "4e", 0.2483, 0.1294, 0.7472], ["O", "4e", 0.0642, 0.6735, 0.904], ["O", "4e", 0.2742, 0.1959, 0.9081], ["O", "4e", 0.4766, 0.5385, 0.7628]], "relaxed_in": "r²SCAN", "starting_structure": "a calculated one from the Open Quantum Materials Database"}, "values": {"host_band_gap_eV": 4.38, "stable_charges": [2, 1, 0], "further_charges_may_be_stable": true, "transition_levels": [{"charges": "+2/+1", "above_valence_band_eV": 3.08, "below_conduction_band_eV": 1.31}, {"charges": "+1/0", "above_valence_band_eV": 3.72, "below_conduction_band_eV": 0.66}], "formation_energy_with_fermi_level_at_valence_band_top_eV": {"+2": -6.62, "+1": -3.54, "0": 0.18}, "formation_energy_with_fermi_level_in_mid_gap_eV": -2.24, "growth_for_these_energies": {"favours_the_defect": "most", "chemical_potentials_from_elements_at_0_K_eV": {"Ti": -2.68, "Zn": 0.0}, "in_equilibrium_with": ["the phases into which the crystal would decompose, in its place", "elemental Zn", "solid TiO₂ from the Materials Project", "solid Zn₄B₆O₁₃ from the Materials Project", "solid ZnB₄O₇ from the Materials Project"]}, "opposite_growth": {"chemical_potentials_from_elements_at_0_K_eV": {"Ti": -7.78, "Zn": -2.55}, "in_equilibrium_with": ["the phases into which the crystal would decompose, in its place", "O₂ gas at 1000 K and 1 bar", "solid TiO₂ from the Materials Project", "solid Zn₄B₆O₁₃ from the Materials Project", "solid ZnB₄O₇ from the Materials Project"], "adds_to_formation_energy_eV": 2.55}, "unpaired_electrons": {"+2": 0, "+1": 1, "0": 2}, "capture_of_a_carrier": {"charge_before": 1, "captures": "hole", "zero_phonon_line_eV": 3.08, "relaxation_energy_eV": null, "mean_phonon_energy_meV": null, "huang_rhys_factor": null, "classical_barrier_to_nonradiative_capture_eV": null, "emission_peak_if_radiative_eV": null, "emission_width_at_300_K_eV": null}}, "ground_state": {"method": "r²SCAN", "program": "our DFT code", "energy_above_hull_meV_per_atom": 72, "magnetic_order": "none"}, "notes_on_the_results": {"notes": ["Aligned by the mean electrostatic potential, HSE06's valence-band top lies 0.83 eV below r²SCAN's, and its conduction-band bottom 0.56 eV above r²SCAN's, whose gap is 2.99 eV with the supercell's settings. Unless it is said below, a deep level stays put while those edges move, so its depth changes by that edge's shift.", "The formation energies and levels are from single points in our DFT code with r²SCAN, at the same k-point, on the structures that VASP relaxed: the perfect cell's and the defect's at charges of +2, +1 and 0. The elements' energies are our DFT code's too, as the chemical potentials are. The structures, the spins, the orbitals that decide which states count and the relaxation that follows a capture are VASP's. So are r²SCAN's own gap and band edges above, and the energy by which the perfect crystal traps a carrier, which therefore compares only roughly with the energies here.", "At a charge of +2, it has 6 O at 1.94 to 2.06 Å, where Zn had 6 O at 2.07 to 2.22 Å. At a charge of +1, with one unpaired electron and 83% of the atoms' spin on one Ti, it has 6 O at 2.00 to 2.14 Å, where Zn had 6 O at 2.07 to 2.22 Å. At a charge of 0, with two unpaired electrons and 42% of the atoms' spin on one Ti, it has 6 O at 2.02 to 2.14 Å, where Zn had 6 O at 2.07 to 2.22 Å.", "These energies put the crystal 72 meV per atom above its competing phases of other formulas, so it is taken as level with them, which narrows the chemical potentials' range or fixes them.", "At a charge of +1 the defect can capture a hole from the valence-band top, which frees 3.08 eV. The energy that the atoms then give to phonons is too sensitive to the small forces that were left on the initial structure, so it isn't given, and nor is what follows from it. Any error in HSE06's gap passes into these energies. Transitions within Ti's own d or f shells weren't calculated. The hole is taken from its band's edge, though by this method it first traps itself in this crystal, by 0.75 eV, which would lower the zero-phonon line by as much.", "Where Ti has a partly filled d or f shell, its levels are less sure, since r²SCAN misplaces such a shell. No run was made at a negative charge, since the search stops where PBEsol shows no level of the defect's own for more electrons, so such a state isn't ruled out.", "O₂ is taken as no richer than at 1000 K and 1 bar, and all else is at 0 K. With the Fermi level less than 3.54 eV above the valence-band top its energy is below zero, so it would form until it had pushed the Fermi level back. No growth is in equilibrium with so unstable a crystal. Its own atoms' chemical potentials are on average 0.07 eV higher than those that are used, and one element's may be many times that, which would shift the formation energies, but not the levels."]}, "run_times": {"this_property": ["Our DFT code, r²SCAN single point (20 atoms, 48 k-points): 5 s on 4 vCPUs (AMD EPYC).", "Our DFT code, HSE06 single point with band energies (20 atoms, 36 k-points, bands at 5 k-points): 2.6 min on 16 vCPUs (Intel Xeon).", "Our DFT code, r²SCAN single point with band energies (20 atoms, 96 k-points, bands at 4 k-points): 15 s on 4 vCPUs (Intel Xeon).", "Our DFT code, r²SCAN DFPT Γ-point phonons, permittivity and Born charges with their ground state (20 atoms, 48 k-points, further k-points of its own for the field's response): 46 s on 16 vCPUs (Intel Xeon).", "pydefect, finite-size charge corrections, 9 runs: 2 to 3 s each on 4 vCPUs (AMD EPYC), summing to 19 s.", "Our DFT code, r²SCAN single point, 4 runs (120 atoms, 1 k-point): from 43 s (charged cell) to 2.5 min (spin-polarised) on 4 vCPUs (Intel Xeon), summing to 6.8 min.", "Its runs, timed or not, include those on the perfect crystal, and any on an element, but not those behind its hull of competing phases."]}}